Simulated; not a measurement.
{"formula": "SrZn2Ti2O7", "space_group": "Imm2", "property": "large polarons", "method": {"name": "r²SCAN, by Fröhlich's model and Feynman's solution of it, from the band masses, the Born charges and the vibrations at Γ", "program": "dft", "known_error": "In our tests on six simple semiconductors and halides, the electrons' coupling lay within 20% of the value that follows from measurements in five (listed by Devreese, arXiv:cond-mat/0004497) and was half of it in CuCl (whose measured phonon we took from memory), and holes, edges of d or f bands and compounds of Pb, Bi or Po weren't tested."}, "notes": ["Masses are in electron masses, at the polar phonons' energy from each band edge, and α is the Fröhlich coupling. The model leaves out short-range forces, which can trap a carrier whatever its α.", "Here k is in the reciprocal vectors of the cell that is given.", "The remaining notes are on the crystal's structure and ground state.", "The gap in r²SCAN is typically 20 to 30% too narrow, by our tests."], "values": {"electron_frohlich_coupling": 5.65, "electron_polaron_binding_meV": null, "electron_polaron_mass_m_e": null, "hole_frohlich_coupling": null, "hole_polaron_binding_meV": null, "hole_polaron_mass_m_e": null, "mean_longitudinal_polar_phonon_meV": 75}, "structure": {"cell": {"a": 3.667, "b": 16.133, "c": 4.933}, "sites": [["Sr", "2a", 0, 0, 0], ["Zn", "4d", 0, 0.2736, 0.4591], ["Ti", "4d", 0, 0.3876, 0.9656], ["O", "2b", 0, 0.5, 0.8488], ["O", "4d", 0, 0.1179, 0.3637], ["O", "4d", 0, 0.2668, 0.8646], ["O", "4d", 0, 0.3928, 0.3286]], "relaxed_in": "r²SCAN", "starting_structure": "a calculated one from the Alexandria database"}, "ground_state": {"method": "r²SCAN", "program": "dft", "energy_above_hull_meV_per_atom": 56, "magnetic_order": "none"}, "notes_on_the_results": {"notes": ["ε∞ is 4.49 and ε₀ is 18.6, and 1/ε∞ − 1/ε₀, as a mean over directions, is 0.167. The longitudinal polar modes that screen most lie between 48 and 101 meV.", "Electrons, at the zone-boundary point k = (0, 1, 0): the conductivity mass is 4.1, and α uses ⟨√m⟩² = 5.8. Summed over the polar modes, α is 5.65, and with a mean phonon of 73 meV the length √(ħ/2mω) is 3.0 Å. The polaron is bound by 455 meV, and its mass is 35. With the band's anisotropy, the coupling adds to the polaron's mass, to first order, as α = 7.37 would in a round band. By direction and band, the masses run from about 2.3 to 28 or more, so one mass stands for them only roughly. The polaron's binding and mass count as no value, since so strongly coupled a carrier may well trap itself and hop, which a large polaron's model doesn't describe. Many carriers would lie further from the edge than the band was followed, so the conductivity mass and the polaron's mass are rough.", "Holes, at the zone-boundary point k = (0.5, 0.5, 0.5): the conductivity mass is 5.0, and α uses ⟨√m⟩² = 6.9. Summed over the polar modes, α is 6.18, and with a mean phonon of 72 meV the length √(ħ/2mω) is 2.8 Å. The polaron is bound by 502 meV, and its mass is 91. With the band's anisotropy, the coupling adds to the polaron's mass, to first order, as α = 9.79 would in a round band. By direction and band, the masses run from about 1.6 to 31 or more, so one mass stands for them only roughly. The polaron's binding and mass are unsure, since so strongly coupled a carrier may well trap itself and hop, which a large polaron's model doesn't describe. Many carriers would lie further from the edge than the band was followed, so the conductivity mass and the polaron's mass are rough. None of these numbers for the holes counts as a value, since in some directions their band turns back short of the energy at which its mass is fitted, so that the fitted masses jump from one direction to the next.", "Each band within 0.12 eV of an edge is calculated out to 0.4 Å⁻¹ from it, and interpolated smoothly between the calculated directions. The conductivity mass is from the carriers' mean squared speed in those bands, by Boltzmann's weights. Their kT is set to two fifths of the phonons' energy, so that a parabolic band's current would be carried at that energy.", "For the coupling and the range of masses, a band is taken as a parabola in each direction, which understates α and the polaron's mass where it flattens further out. Where it doesn't reach the phonons' energy, the parabola is fitted where it comes nearest to that, and is rough. In the coupling, a split-off band counts by its Boltzmann factor at 300 K, or is left out if it's over 0.04 eV away and flat in some direction. A polaron's mass is the conductivity mass times the factor that Feynman's whole solution gives for the ellipsoid that best fits its band."]}, "run_times": {"this_property": ["r²SCAN DFPT Γ-point phonons, permittivity and Born charges with their ground state (12 atoms, 72 k-points, further k-points of its own for the field's response): 28 s on 16 vCPUs (Intel Xeon).", "r²SCAN single point with band energies, 2 runs (12 atoms, 72 k-points): 15 s (bands at 56 k-points) and 20 s (bands at 98 k-points) on 4 vCPUs (AMD EPYC).", "Together these used 9.8 vCPU-minutes."]}}